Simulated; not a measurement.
{"formula": "Rb2BaZn2S4", "space_group": "C2/m", "property": "orbital make-up of the electronic states", "method": {"name": "r²SCAN+rVV10, with Löwdin's projections of the states", "program": "our DFT code", "known_error": "In our tests on 61 crystals, our DFT code and VASP agreed within 0.05 eV on a centre and 1 point on a share nine times in ten, but another choice of orbitals often changes a share by 10 to 60% of itself, and typically moves a centre by 0.1 eV, or by 0.3 for an early metal's d and 0.7 for a metal's p."}, "notes": ["Our DFT code projects the states on free atoms' orbitals, made orthogonal by Löwdin's method, and our own script averages over energy, so counts and shares are approximate.", "A shell's centre is the mean energy of the middle 80% of its filled states, over all its element's atoms, and its marks are the means around their 10% and 90% points. Its count includes its share of the bonds, so a formally empty shell has one too.", "In our tests against measurement (in arXiv:1505.05245 and arXiv:2007.11150), r²SCAN put the d states of Zn and Cd 1.6 to 3.2 eV too high.", "Energies are from the valence-band top, and states are counted down to −17 eV. A shell may have gaps between its marks, so its centre is a mean and needn't be a level. Weight in a distant band can pull a mark far out, and the centre too.", "The shares of the highest filled and the lowest empty state are means over any states that are degenerate with them. Those within 0.3 eV can differ, since a flatter band nearby can outweigh that state.", "The empty d shell of Ba is projected on for the shares, and not for the counts.", "The d shell of Ba is wide enough to take in part of the neighbours' states, so its weight in the filled states can be too high.", "These states are calculated without spin–orbit coupling, which would split Ba 5p and Rb 4p.", "The remaining notes are on the crystal's structure and ground state.", "The gap in r²SCAN+rVV10 is typically 20 to 30% too narrow, by our tests."], "caution": "Some of these results are doubtful; see the notes after them.", "values": {"filled_shells": {"Rb 4p": {"electrons_per_atom": 6.0, "centre_eV": -10.53, "lower_mark_eV": -10.9, "upper_mark_eV": -10.3}, "Ba 5p": {"electrons_per_atom": 6.0, "centre_eV": -11.8, "lower_mark_eV": -12.7, "upper_mark_eV": -10.4}, "Zn 3d": {"electrons_per_atom": 10.0, "centre_eV": -6.2, "lower_mark_eV": -6.4, "upper_mark_eV": -5.8}, "S 3p": {"electrons_per_atom": 5.3, "centre_eV": -1.65, "lower_mark_eV": -4.3, "upper_mark_eV": -0.4}}, "shares_within_0.3_eV_of_the_valence_band_top_percent": {"S 3p": 93, "Zn 3d": 1, "Ba 5d": 1, "the rest": 5}, "shares_within_0.3_eV_of_the_conduction_band_bottom_percent": {"Ba 5d": 14, "S 3p": 7, "the rest": 78}, "shares_of_the_highest_filled_state_percent": {"S 3p": 96, "Zn 3d": 1, "the rest": 3}, "shares_of_the_lowest_empty_state_percent": {"Ba 5d": 14, "S 3p": 3, "the rest": 83}}, "structure": {"cell": {"a": 16.341, "b": 4.109, "c": 8.309, "beta": 115.06}, "sites": [["Rb", "4i", 0.1234, 0, 0.5586], ["Ba", "2a", 0, 0, 0], ["Zn", "4i", 0.3271, 0, 0.0357], ["S", "4i", 0.2137, 0, 0.1464], ["S", "4i", 0.4715, 0, 0.2473]], "relaxed_in": "r²SCAN+rVV10", "starting_structure": "a calculated one from the Alexandria database"}, "ground_state": {"method": "r²SCAN+rVV10", "program": "our DFT code", "energy_above_hull_meV_per_atom": 45, "magnetic_order": "none"}, "notes_on_the_results": {"notes": ["The highest energy at which Rb 4p holds most of the states is −10.24 eV, with no empty range between that and the next filled states. The highest energy at which Ba 5p holds most of the states is −11.44 eV, with no empty range between that and the next filled states.", "The rest of the states lies in shells that aren't named, such as most elements' outer s, or in no orbital, as between the atoms. At the conduction-band bottom it is so large that the named shells are a poor description. Most metals' empty p shells aren't projected on, so their neighbours' counts and shares take in part of that weight."]}, "run_times": {"this_property": ["Our DFT code, r²SCAN+rVV10 single point with density of states, 2 runs (9 atoms, 196 k-points, 1,568-point k-mesh for the density of states): 42 to 51 s each on 16 vCPUs (Intel Xeon).", "Of these, the runs added for the analysis of the shells (methods run: r²SCAN+rVV10) used 14 vCPU-minutes.", "Of these, the runs added for the analysis of the band edges (methods run: r²SCAN+rVV10) used 11 vCPU-minutes.", "A calculation may also rest on runs that weren't added for it."]}}